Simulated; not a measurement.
{"material": "amorphous Zn₆₇Ge₂₅In₈ oxide", "nominal_atomic_percent": {"Ge": 10.92, "In": 3.49, "O": 56.33, "Zn": 29.26}, "how_its_cells_were_made": "The learned potential PET-MAD-S 1.6 cooled 6 melts of about 103 atoms (starting temperature 2800 to 3700 K) at 61 to 81 K/ps, with its pressure corrected to DFT's, to 45% of their starting temperature, and then to 300 K in a few ps. VASP, in r²SCAN+rVV10 without spin, then relaxed each glass's atoms and volume at 0 K. Springs kept the hot anions from pairing. So fast a quench leaves more disorder than a real glass has, and the composition may really crystallise or unmix.", "cell": "Number 3 of 6. One cell's values scatter about the glass's.", "atoms_in_the_cell": {"Ge": 12, "In": 2, "O": 57, "Zn": 30}, "structure": {"method": "A learned potential's quench, last relaxed in r²SCAN+rVV10 by our DFT code.", "cubic_cell_side_angstrom": 10.798, "positions_angstrom": {"Ge": [[8.84, 10.05, 8.38], [8.77, 3.7, 8.24], [5.88, 3.55, 6.89], [6.06, 8.96, 8.12], [0.21, 7.85, 8.52], [7.61, 7.68, 4.35], [10.47, 2.42, 10.5], [8.78, 10.62, 3.49], [4.7, 1.21, 10.39], [7.24, 6.25, 1.56], [3.28, 3.93, 5.27], [3.75, 5.41, 0.03]], "In": [[2.24, 7.36, 5.17], [6.7, 6.0, 9.16]], "O": [[4.19, 2.38, 0.82], [3.64, 7.69, 6.62], [9.63, 10.48, 9.9], [9.72, 8.7, 7.6], [9.53, 3.83, 6.62], [8.45, 0.34, 7.1], [4.61, 1.93, 8.81], [0.86, 1.2, 0.1], [1.35, 9.27, 1.29], [6.68, 2.52, 2.42], [1.45, 9.1, 8.87], [3.19, 7.72, 3.3], [8.39, 5.04, 1.07], [0.2, 4.06, 10.65], [2.73, 4.89, 9.56], [3.97, 3.45, 6.81], [8.18, 1.17, 4.48], [3.46, 10.75, 10.42], [4.89, 9.51, 1.75], [5.42, 4.87, 10.55], [0.43, 6.29, 4.82], [5.82, 1.89, 6.06], [2.51, 0.48, 3.0], [9.65, 2.36, 8.94], [9.45, 4.14, 3.67], [8.69, 5.25, 9.03], [8.38, 9.26, 4.65], [1.71, 1.96, 8.46], [0.48, 6.2, 1.65], [8.21, 7.18, 2.74], [3.96, 2.86, 4.02], [7.9, 10.36, 2.02], [5.94, 5.47, 2.42], [7.17, 3.05, 8.04], [6.26, 0.74, 0.17], [3.68, 5.57, 4.87], [6.55, 4.24, 5.34], [5.91, 7.59, 4.58], [9.21, 2.04, 0.89], [1.56, 3.74, 5.61], [5.56, 10.08, 6.92], [7.33, 9.61, 9.15], [10.32, 7.51, 10.08], [4.76, 8.55, 9.2], [5.54, 10.73, 4.04], [1.11, 2.85, 2.46], [2.88, 0.57, 6.03], [6.81, 7.24, 0.16], [3.27, 4.76, 1.66], [0.81, 6.6, 7.51], [8.6, 6.7, 5.41], [3.53, 7.11, 0.43], [6.71, 7.46, 7.55], [5.58, 5.16, 7.63], [0.92, 8.96, 5.41], [10.47, 10.6, 3.16], [0.24, 1.46, 5.27]], "Zn": [[3.0, 2.45, 2.31], [10.77, 9.27, 0.11], [8.47, 3.32, 2.15], [8.17, 0.46, 0.27], [1.19, 10.61, 4.58], [10.23, 5.92, 3.2], [3.88, 0.8, 4.44], [6.2, 2.63, 4.23], [3.1, 8.37, 8.25], [1.95, 7.49, 1.68], [4.79, 8.92, 3.61], [8.37, 4.75, 5.2], [4.19, 6.03, 3.01], [10.14, 7.97, 5.64], [3.06, 10.11, 1.46], [5.11, 8.34, 0.29], [5.62, 3.69, 1.34], [1.5, 1.81, 6.64], [5.22, 6.6, 6.32], [0.25, 3.06, 4.15], [0.73, 0.86, 1.99], [9.93, 5.72, 10.75], [3.09, 3.28, 8.7], [1.84, 0.31, 9.41], [6.08, 0.35, 2.15], [4.4, 0.87, 7.18], [9.34, 1.63, 6.05], [1.31, 4.46, 1.39], [6.82, 0.17, 5.7], [0.32, 5.11, 6.4]]}}, "density": {"method": "The volume that VASP's r²SCAN+rVV10 gave after the learned potential's quench.", "known_error": "It was 4% from the measured density (root mean square) in 45 oxide glasses and dense films.", "g_per_cm3": 5.24}, "thermal_conductivity": {"method": "Calculated by the harmonic theory of Allen and Feldman, in r²SCAN+rVV10 without spin, by our plane-wave PAW DFT code. That relaxed the cell's atoms again at its volume, to 0.003 eV/Å, and found its force constants by perturbation theory, at 500 eV and Γ. They were interpolated to 4×4×4 wavevectors, with the long-ranged forces of the Born charges. A mode's diffusivity sums its couplings to the others by the heat flux, and we gave that sum's delta function a Gaussian's standard deviation of 0.96 meV, which is four spacings of the lower half of the modes. The modes have Bose–Einstein statistics, and the structure is frozen at every temperature. Anharmonicity, the long free paths of sound waves, any electrons' heat and a film's interfaces are left out.", "known_error": "It usually reads low, and it failed its check on films. For about 55 bulk oxide glasses at room temperature, it gave a median 0.8 of the measured value, and 0.65 to 1.1 for eight in ten. About a quarter of those were measured as diffusivities, which we multiplied by our own heat capacities. For 19 oxide and nitride films the median was 0.8 too, but that range was 0.5 to 1.6, and it predicted the changes between one laboratory's films no better than assuming none. In–Zn and In–Ga–Zn oxides read 0.45 to 0.75, and no oxide of Hf or Zr could be checked. Other temperatures are nearly unchecked, and the cold values can be much lower still, as Si₃N₄'s was at 100 K.", "at_300_k_w_per_m_k": 0.687, "along_x_y_and_z_at_300_k_w_per_m_k": [0.695, 0.63, 0.737], "by_temperature_w_per_m_k": {"100 K": 0.438, "150 K": 0.544, "200 K": 0.612, "250 K": 0.656, "300 K": 0.687, "400 K": 0.725, "500 K": 0.746, "600 K": 0.759}}, "dielectric_response": {"method": "Perturbation theory in r²SCAN+rVV10 by our DFT code, on a shifted 2×2×2 mesh, with the ions' part from the harmonic modes at Γ. One soft mode can dominate that part in a cell.", "known_error": "These weren't themselves checked against measurements. In 356 oxide cells both constants were a median 2% above those of a method in VASP, whose static constant erred by about 25% against measured oxides. That one was 1.6 to 1.8 times too high for five of nine films with much La or Zr, and only 0.4 to 0.6 of the four highest measured constants, those of Nb₂O₅, SrTa₂O₆, LaLuO₃ and a bismuth borate.", "electronic_dielectric_constant": 3.75, "static_dielectric_constant": 14.0, "mean_born_charges_e": {"Ge": 3.28, "In": 3.16, "O": -1.92, "Zn": 2.13}}, "run_times": ["r²SCAN+rVV10 relaxation, perturbation theory with a field and Allen–Feldman sums in our DFT code (101 atoms): 642 s on 16 vCPUs (AMD EPYC)."]}